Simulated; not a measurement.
{"formula": "Rb3NbS4", "space_group": "Pnma", "property": "electric field gradients and quadrupole couplings", "method": {"name": "r²SCAN+rVV10", "program": "dft", "known_error": "In our tests on 74 crystals, 83 quadrupole couplings of various elements lay typically 10% from the measured ones, and within 25% four times in five, though small ones can be far off."}, "notes": ["The gradients are for atoms at rest. Vzz is the tensor's principal value of largest size. A coupling is the size of eQVzz/h, for the isotope's tabulated quadrupole moment Q (Stone, IAEA, INDC(NDS)-0833, 2021). A site's number counts its element's sites in the structure's order.", "The remaining notes are on the crystal's structure and ground state.", "The gap in r²SCAN+rVV10 is typically 20 to 30% too narrow, by our tests."], "structure": {"cell": {"a": 9.56, "b": 10.964, "c": 9.611}, "sites": [["Rb", "4c", 0.1419, 0.25, 0.0853], ["Rb", "8d", 0.0509, 0.5419, 0.2904], ["Nb", "4c", 0.2181, 0.25, 0.5161], ["S", "4c", -0.0019, 0.25, 0.4225], ["S", "4c", 0.1997, 0.25, 0.752], ["S", "8d", 0.1669, 0.5779, 0.9499]], "relaxed_in": "r²SCAN+rVV10", "starting_structure": "a measured one from the Crystallography Open Database"}, "values": {"sites": {"Rb1": {"Vzz_1e21_V_per_m2": 4.09, "asymmetry": 0.67, "isotope": "87Rb", "quadrupole_coupling_size_MHz": 13.2, "highest_NQR_line_MHz": 7.08}, "Rb2": {"Vzz_1e21_V_per_m2": 3.44, "asymmetry": 0.57, "isotope": "87Rb", "quadrupole_coupling_size_MHz": 11.1, "highest_NQR_line_MHz": 5.84}, "Nb": {"Vzz_1e21_V_per_m2": -1.47, "asymmetry": 0.66, "Vzz_axis": "along b", "isotope": "93Nb", "quadrupole_coupling_size_MHz": 11.4, "highest_NQR_line_MHz": 1.83}, "S1": {"Vzz_1e21_V_per_m2": 0.39, "asymmetry": 0.61, "isotope": "33S", "quadrupole_coupling_size_MHz": 0.659, "highest_NQR_line_MHz": 0.349}, "S2": {"Vzz_1e21_V_per_m2": -0.68, "asymmetry": 0.31, "isotope": "33S", "quadrupole_coupling_size_MHz": 1.13, "highest_NQR_line_MHz": 0.576}, "S3": {"Vzz_1e21_V_per_m2": -0.73, "asymmetry": 0.41, "isotope": "33S", "quadrupole_coupling_size_MHz": 1.22, "highest_NQR_line_MHz": 0.628}}}, "ground_state": {"method": "r²SCAN+rVV10", "program": "dft", "energy_above_hull_meV_per_atom": 0, "magnetic_order": "none"}, "notes_on_the_results": {"notes": ["By Löwdin's projections, Nb's d orbitals hold 3.89 electrons, and dxy + dx²−y² − (dxz + dyz)/2 − dz² is −0.03, with z along the axis of Vzz. These counts move charge from anions to cations, so they compare only between sites with like neighbours, and to about 0.03 electron. A positive imbalance makes Vzz more positive, but uneven p orbitals, which aren't counted, often outweigh it."]}, "run_times": {"this_property": ["r²SCAN+rVV10 single point with electric field gradients (32 atoms, 36 k-points): 18 s on 16 vCPUs (AMD EPYC).", "r²SCAN+rVV10 single point (32 atoms, 36 k-points): 25 s on 16 vCPUs (AMD EPYC).", "Together these used 11 vCPU-minutes."]}}